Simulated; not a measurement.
{"formula": "Ni3Pt4Zn", "space_group": "I4/mmm", "property": "magnetic moments under pressure", "method": {"name": "r²SCAN, from cells of slightly less and more volume with the shape and atoms relaxed, at 0 K", "program": "dft", "known_error": "In our tests of r²SCAN on three strongly magnetic metals, the net moment's fall with pressure was within 12% of the measured one in two of them, but three times too small in YFe₂, and in 29 crystals whose d ln m/d ln V was 1 or more, another meta-GGA found no magnetic order in half, and typically differed by a factor of two in the rest."}, "notes": ["The values leave out spin–orbit coupling.", "The remaining notes are on the crystal's structure and ground state.", "r²SCAN can give a metal moments that are too large, or that the real one lacks, and can choose the wrong order."], "structure": {"cell": {"a": 3.871, "c": 14.291}, "sites": [["Ni", "2a", 0, 0, 0], ["Ni", "4e", 0, 0, 0.2496], ["Pt", "8g", 0, 0.5, 0.127], ["Zn", "2b", 0, 0, 0.5]], "relaxed_in": "r²SCAN", "starting_structure": "a calculated one from the Alexandria database"}, "values": {"log_moment_slope_with_log_volume": 0.83, "hydrostatic_bulk_modulus_GPa": 222}, "ground_state": {"method": "r²SCAN", "program": "dft", "energy_above_hull_meV_per_atom": 8, "magnetic_order": "ferromagnetic"}, "notes_on_the_results": {"notes": ["With 2% less and more volume (steps of 0.02 in ln V), and the shape and atoms relaxed, in the same magnetic order, the pressure changes by +4.67 and −4.23 GPa, which is a bulk modulus of 222 GPa. Each 1% of volume changes a by 0.29% and c by 0.41%.", "The integral of the spin density's size, which is 0.55 μB per atom, changes by −1.85% when squeezed and by +1.45% when stretched, so d ln m/d ln V is 0.83. The net moment changes by −0.056 and +0.039 μB per formula unit."]}, "run_times": {"this_property": ["r²SCAN relaxation in a fixed cell, 5 runs (8 atoms, 800 k-points, spin-polarised): from 6 s (1 step) to 24 s (3 steps) on 16 vCPUs, summing to 61 s."]}}